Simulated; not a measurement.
{"material": "Hf₃Si₂ on CdZnTe₂(001)", "family": "semiconductors under one contact", "design": {"semiconductor": "CdZnTe2", "face": "(001)", "contact": "Hf3Si2"}, "name": "Hf₃Si₂ on CdZnTe₂(001)", "semiconductor": "CdZnTe2", "semiconductor_face": "(001)", "contact": "Hf3Si2", "contact_structure": "U₃Si₂ type", "contact_space_group": "P4/mbm", "spin": "none, so any magnetic order is left out", "terminating_element": null, "segregated_element": null, "method": "Periodic cells of alternating semiconductor and contact, each with two interfaces and its own orientation of the contact, which takes the strain. The learned potential PET-MAD chose each cell's endings and arrangement. Our DFT code then relaxed all but the semiconductor's middle in r²SCAN (PAW, 480 eV). A barrier joins r²SCAN's Fermi level to the bulk's HSE06 band edges through the electrostatic potential in that middle, with spin–orbit coupling in the valence edge. It and the interface energy are means of the cell's two interfaces. The interface energy is against the bulk semiconductor and the strained contact, whose strain energy is the learned potential's, at the chemical potentials given, which are in the middle of any range that is left free, and against the pure element for any added atoms. That with no reservoir has each cell at the potentials that favour it least, of those that the two crystals allow with the difference between the two mixed elements held as given. A relaxation has settled once its forces are under 0.12 eV/Å and the next step promises under 0.03 eV, or once they are under 0.35 eV/Å and two steps have gained under 0.03 eV.", "check_against_measurements": {"summary": "The calculated electron barriers were compared with 84 published values, for cleanly laid metals and a few silicides on 16 semiconductors, and their difference between two semiconductors under one contact was 0.42 eV off (root mean square), or 0.38 eV without two partly finished cases. Diamond, SiC, GaN and ZnO were then set aside, as their barriers had been 0.6 to 1.2 eV off in separate checks of changing the contact, and on the other eleven it was 0.30 eV off, against 0.58 eV for predicting none, with barriers that were 0.16 eV too low on average, and nearly 0.4 eV on ZnS, ZnTe and CdTe. The difference between two contacts on one III–V crystal was worse than predicting none, and so was that between two nitrides or other such compounds on Si or Ge. On Ge, counting a later comparison, six of the seven contacts that were calculated under 0.35 eV measure 0.49 to 0.60. The ordered alloys, InAs, GaSb, AlSb, AlP, BP, BAs, BeTe, CdSe, the polar faces of CdS, compound contacts on any of these but Si and Ge, hole barriers, interface energies and the effect of changing the face are unchecked.", "properties": {"electron barrier": {"bar": "missed, with an error in a change of 0.42 eV, against a bar of 0.40 and 1.50 for predicting no change, once two partly finished cases are counted", "least_change_taken_as_resolved": "0.45 eV"}}, "failed": {"a barrier's change between two contacts on one III–V crystal": "an error in a change of 0.22 eV, against a bar of 0.40 and 0.17 for predicting no change", "a barrier's change between two nitrides or other such compounds on Si or Ge": "an error in a change of 0.36 eV, against a bar of 0.40 and 0.26 for predicting no change"}}, "notes": ["every interface is clean and at 0 K; the search lets the outer 3 to 4 Å of each crystal mix, which for a reactive metal can take up most or all of the contact, as that may be only 11 Å thick", "the search is short and can miss the lowest arrangement, and the barriers have no image lowering or band bending", "the k-mesh is shifted to leave out the zone's centre, so states at a band's very edge aren't sampled; a negative barrier means that the Fermi level lies in the band, and its size is rough", "VASP supplied the band edges' small steps from the k-mesh to the true extrema, and the spin–orbit shift", "the two mixed elements' chemical potentials differ as the energies of formation of CdTe and ZnTe do, or as nearly as the contact allows", "CdZnTe₂ is an ordered crystal, which stands for the alloy with equal parts", "a parent compound's calculated gap is 0.2 to 0.4 eV too narrow, so this crystal's is probably narrower than the real alloy's"], "caution": "Some of these results are doubtful; see the notes after them.", "electron_barrier_eV": 0.71, "hole_barrier_eV": 0.77, "hse06_band_gap_eV": 1.48, "interface_energy_J_per_m2": 0.46, "interface_energy_with_no_reservoir_J_per_m2": 1.29, "values_are": "means over the cells", "cells_without_a_result": 0, "barrier_standard_error_eV": 0.1, "barrier_standard_error_is": "from the 0.14 eV by which such a contact's cells usually scatter", "chemical_potentials_against_the_elements_eV": {"Cd": -0.56, "Zn": -0.56, "Te": -0.56, "Hf": -0.7, "Si": -1.05}, "cells": [{"contact_face": "(001)", "contact_strains_percent": [0.9, 0.9], "area_angstrom2": 99.8, "formula": "Cd19Hf56Si32Te47Zn20", "electron_barrier_eV": 0.73, "hole_barrier_eV": 0.75, "interface_energy_J_per_m2": 0.35, "k_mesh": [4, 4, 1], "largest_force_eV_per_angstrom": 0.109, "relaxation_settled": true, "thickest_mixed_layer_angstrom": 0.0, "contact_atoms": 88, "contact_atoms_over_3.6_angstrom_from_the_semiconductors": 66, "structure_from_the_learned_potential": {"lattice_angstrom": [[4.468, 8.936, 0.0], [-8.936, 4.468, 0.0], [2.172, -6.026, 44.281]], "species": ["Hf", "Hf", "Hf", "Si", "Si", "Hf", "Si", "Si", "Si", "Si", "Si", "Si", "Hf", "Hf", "Hf", "Hf", "Hf", "Hf", "Hf", "Hf", "Te", "Te", "Te", "Te", "Te", "Te", "Cd", "Cd", "Cd", "Cd", "Te", "Te", "Te", "Te", "Te", "Zn", "Zn", "Zn", "Zn", "Zn", "Te", "Te", "Te", "Te", "Te", "Cd", "Cd", "Cd", "Cd", "Cd", "Te", "Te", "Te", "Te", "Te", "Zn", "Zn", "Zn", "Zn", "Zn", "Te", "Te", "Te", "Te", "Te", "Cd", "Cd", "Cd", "Cd", "Cd", "Te", "Te", "Te", "Te", "Te", "Zn", "Zn", "Zn", "Zn", "Zn", "Te", "Te", "Te", "Te", "Te", "Cd", "Cd", "Cd", "Cd", "Cd", "Te", "Te", "Te", "Te", "Te", "Zn", "Zn", "Zn", "Te", "Zn", "Te", "Te", "Te", "Te", "Te", "Zn", "Hf", "Hf", "Hf", "Hf", "Hf", "Hf", "Hf", "Hf", "Si", "Si", "Si", "Si", "Si", "Si", "Si", "Si", "Hf", "Hf", "Hf", "Hf", "Hf", "Hf", "Hf", "Hf", "Hf", "Hf", "Hf", "Hf", "Si", "Si", "Si", "Si", "Si", "Si", "Si", "Si", "Hf", "Hf", "Hf", "Hf", "Hf", "Hf", "Hf", "Hf", "Hf", "Hf", "Hf", "Hf", "Si", "Si", "Si", "Si", "Si", "Si", "Si", "Si", "Hf", "Hf", "Hf", "Hf", "Hf", "Hf", "Hf", "Hf", "Hf", "Hf", "Hf", "Hf"], "cartesian_positions_angstrom": [[-4.467, 8.292, -16.705], [0.006, 6.063, -16.67], [-6.704, 3.828, -16.658], [-4.506, 11.088, -16.666], [-1.673, 8.332, -16.656], [-2.233, 1.6, -16.633], [-4.429, 5.501, -16.641], [1.698, 3.804, -16.612], [2.201, 7.729, -16.584], [-0.582, 10.545, -16.574], [-2.22, 4.409, -16.538], [0.583, 1.582, -16.518], [-2.769, 10.157, -14.931], [4.041, 8.628, -14.864], [-2.616, 6.624, -14.873], [2.625, 5.592, -14.87], [-4.117, 3.438, -14.855], [0.379, 8.704, -14.846], [-0.343, 3.484, -14.828], [-6.134, 6.394, -14.834], [-0.014, 6.129, -13.667], [-6.835, 3.79, -13.567], [-2.196, 1.612, -13.517], [-7.068, 7.997, -12.756], [-3.924, 5.379, -12.711], [-1.701, 8.992, -12.6], [-5.377, 11.223, -12.293], [-2.113, 6.697, -10.769], [-2.119, 10.926, -10.372], [-6.746, 6.884, -10.166], [-4.668, 11.201, -9.454], [0.269, 6.639, -9.419], [-4.111, 2.21, -9.378], [-0.356, 2.224, -9.358], [-4.323, 6.706, -9.032], [-4.458, 4.268, -7.774], [-4.475, 9.037, -7.758], [-0.021, 0.104, -7.845], [-0.022, 4.463, -7.905], [0.028, 8.877, -7.929], [-6.702, 4.468, -6.376], [2.234, 4.468, -6.376], [2.234, 8.936, -6.376], [-2.234, 4.468, -6.376], [-2.234, 8.936, -6.376], [-2.234, 11.169, -4.653], [-6.702, 6.702, -4.653], [2.234, 6.702, -4.653], [-2.234, 2.234, -4.653], [-2.234, 6.702, -4.653], [0.0, 11.169, -2.929], [-4.468, 6.702, -2.929], [-4.468, 11.169, -2.929], [0.0, 2.234, -2.929], [0.0, 6.702, -2.929], [-4.468, 4.468, -1.464], [-4.468, 8.936, -1.464], [0.0, 0.0, -1.464], [0.0, 4.468, -1.464], [0.0, 8.936, -1.464], [-6.702, 4.468, 0.0], [2.234, 4.468, 0.0], [2.234, 8.936, 0.0], [-2.234, 4.468, 0.0], [-2.234, 8.936, 0.0], [-2.234, 11.169, 1.724], [-6.702, 6.702, 1.724], [2.234, 6.702, 1.724], [-2.234, 2.234, 1.724], [-2.234, 6.702, 1.724], [0.0, 11.169, 3.447], [-4.468, 6.702, 3.447], [-4.468, 11.169, 3.447], [0.0, 2.234, 3.447], [0.0, 6.702, 3.447], [-4.468, 4.468, 4.912], [-4.468, 8.936, 4.912], [0.0, 0.0, 4.912], [0.0, 4.468, 4.912], [0.0, 8.936, 4.912], [-6.702, 4.468, 6.376], [2.234, 4.468, 6.376], [2.234, 8.936, 6.376], [-2.234, 4.468, 6.376], [-2.234, 8.936, 6.376], [-2.398, 11.172, 8.055], [-6.569, 6.698, 8.098], [2.204, 6.697, 8.141], [-2.169, 2.238, 8.042], [-2.212, 6.725, 8.152], [-0.007, 11.118, 9.697], [-4.475, 10.844, 9.879], [-4.466, 6.89, 9.891], [0.003, 6.571, 9.892], [0.011, 2.293, 9.905], [4.162, 8.78, 10.423], [-4.151, 4.518, 10.648], [0.095, 8.857, 11.027], [-6.77, 8.73, 12.665], [-0.285, 2.386, 12.624], [2.478, 8.644, 12.689], [-2.011, 9.314, 12.754], [-2.658, 4.766, 12.805], [-6.769, 4.504, 13.644], [-0.058, 6.666, 13.811], [-4.478, 8.979, 13.943], [2.548, 6.344, 14.872], [-0.508, 4.025, 14.883], [-2.636, 7.127, 14.901], [0.348, 9.355, 14.902], [-0.458, 0.6, 14.941], [-6.326, 7.076, 14.956], [-2.7, 10.903, 14.998], [-4.183, 4.012, 15.013], [-4.56, 11.813, 16.665], [2.157, 8.434, 16.671], [1.621, 4.51, 16.667], [-4.501, 6.153, 16.679], [-2.282, 5.031, 16.69], [-1.732, 8.957, 16.689], [-0.624, 11.169, 16.724], [0.512, 2.286, 16.723], [-4.518, 8.975, 16.732], [-0.061, 6.735, 16.743], [-2.31, 2.262, 16.781], [-6.768, 4.514, 16.791], [0.364, 9.301, 18.549], [-6.32, 7.091, 18.527], [-0.478, 4.174, 18.542], [-2.736, 10.86, 18.526], [-2.632, 7.16, 18.528], [-0.415, 0.466, 18.541], [2.513, 6.321, 18.517], [-4.177, 4.076, 18.546], [2.19, 8.403, 20.366], [-4.508, 6.176, 20.361], [-2.307, 5.073, 20.366], [-4.546, 11.771, 20.359], [-1.733, 8.984, 20.36], [0.511, 2.288, 20.362], [1.614, 4.496, 20.356], [-0.631, 11.188, 20.364], [-2.295, 2.271, 20.375], [-4.529, 8.974, 20.353], [-0.06, 6.738, 20.367], [-6.762, 4.504, 20.359], [0.37, 9.31, 22.19], [-6.323, 7.089, 22.181], [-0.488, 4.172, 22.187], [-2.731, 10.862, 22.184], [-2.639, 7.177, 22.187], [-0.398, 0.466, 22.186], [2.522, 6.304, 22.186], [-4.19, 4.073, 22.188], [2.194, 8.402, 24.009], [-4.513, 6.18, 24.01], [-2.314, 5.08, 24.006], [-4.536, 11.765, 24.016], [-1.734, 8.986, 24.016], [0.513, 2.289, 24.001], [1.615, 4.496, 24.009], [-0.633, 11.185, 24.009], [-2.295, 2.27, 24.008], [-4.528, 8.975, 24.018], [-0.06, 6.74, 24.013], [-6.762, 4.503, 24.008], [0.357, 9.297, 25.832], [-6.329, 7.098, 25.838], [-0.48, 4.182, 25.814], [-2.722, 10.853, 25.867], [-2.651, 7.185, 25.857], [-0.382, 0.456, 25.82], [2.534, 6.305, 25.85], [-4.206, 4.081, 25.821]]}, "structure_relaxed_in_r2scan": {"lattice_angstrom": [[4.468, 8.936, 0.0], [-8.936, 4.468, 0.0], [2.167, -6.034, 44.214]], "species": ["Hf", "Hf", "Hf", "Si", "Si", "Hf", "Si", "Si", "Si", "Si", "Si", "Si", "Hf", "Hf", "Hf", "Hf", "Hf", "Hf", "Hf", "Hf", "Te", "Te", "Te", "Te", "Te", "Te", "Cd", "Cd", "Cd", "Cd", "Te", "Te", "Te", "Te", "Te", "Zn", "Zn", "Zn", "Zn", "Zn", "Te", "Te", "Te", "Te", "Te", "Cd", "Cd", "Cd", "Cd", "Cd", "Te", "Te", "Te", "Te", "Te", "Zn", "Zn", "Zn", "Zn", "Zn", "Te", "Te", "Te", "Te", "Te", "Cd", "Cd", "Cd", "Cd", "Cd", "Te", "Te", "Te", "Te", "Te", "Zn", "Zn", "Zn", "Zn", "Zn", "Te", "Te", "Te", "Te", "Te", "Cd", "Cd", "Cd", "Cd", "Cd", "Te", "Te", "Te", "Te", "Te", "Zn", "Zn", "Zn", "Te", "Zn", "Te", "Te", "Te", "Te", "Te", "Zn", "Hf", "Hf", "Hf", "Hf", "Hf", "Hf", "Hf", "Hf", "Si", "Si", "Si", "Si", "Si", "Si", "Si", "Si", "Hf", "Hf", "Hf", "Hf", "Hf", "Hf", "Hf", "Hf", "Hf", "Hf", "Hf", "Hf", "Si", "Si", "Si", "Si", "Si", "Si", "Si", "Si", "Hf", "Hf", "Hf", "Hf", "Hf", "Hf", "Hf", "Hf", "Hf", "Hf", "Hf", "Hf", "Si", "Si", "Si", "Si", "Si", "Si", "Si", "Si", "Hf", "Hf", "Hf", "Hf", "Hf", "Hf", "Hf", "Hf", "Hf", "Hf", "Hf", "Hf"], "cartesian_positions_angstrom": [[-4.461, 8.298, -16.729], [0.019, 6.065, -16.685], [-6.695, 3.835, -16.681], [-4.501, 11.093, -16.668], [-1.671, 8.331, -16.651], [-2.224, 1.603, -16.657], [-4.428, 5.515, -16.65], [1.71, 3.804, -16.631], [2.209, 7.734, -16.593], [-0.573, 10.544, -16.581], [-2.218, 4.413, -16.554], [0.59, 1.593, -16.535], [-2.769, 10.133, -14.918], [4.041, 8.633, -14.851], [-2.656, 6.618, -14.856], [2.658, 5.586, -14.878], [-4.114, 3.436, -14.836], [0.408, 8.703, -14.828], [-0.349, 3.483, -14.813], [-6.126, 6.442, -14.82], [-0.027, 6.127, -13.698], [-6.829, 3.79, -13.601], [-2.192, 1.622, -13.519], [-7.052, 8.052, -12.743], [-3.965, 5.388, -12.702], [-1.714, 8.977, -12.599], [-5.373, 11.218, -12.295], [-2.117, 6.689, -10.806], [-2.13, 10.924, -10.401], [-6.731, 6.871, -10.183], [-4.667, 11.211, -9.448], [0.259, 6.642, -9.424], [-4.125, 2.206, -9.386], [-0.341, 2.22, -9.37], [-4.312, 6.706, -9.023], [-4.464, 4.255, -7.776], [-4.473, 9.044, -7.765], [-0.015, 0.117, -7.843], [-0.025, 4.464, -7.915], [0.016, 8.878, -7.935], [-6.702, 4.468, -6.376], [2.234, 4.468, -6.376], [2.234, 8.936, -6.376], [-2.234, 4.468, -6.376], [-2.234, 8.936, -6.376], [-2.234, 11.169, -4.653], [-6.702, 6.702, -4.653], [2.234, 6.702, -4.653], [-2.234, 2.234, -4.653], [-2.234, 6.702, -4.653], [0.0, 11.169, -2.929], [-4.468, 6.702, -2.929], [-4.468, 11.169, -2.929], [0.0, 2.234, -2.929], [0.0, 6.702, -2.929], [-4.468, 4.468, -1.464], [-4.468, 8.936, -1.464], [0.0, 0.0, -1.464], [0.0, 4.468, -1.464], [0.0, 8.936, -1.464], [-6.702, 4.468, 0.0], [2.234, 4.468, 0.0], [2.234, 8.936, 0.0], [-2.234, 4.468, 0.0], [-2.234, 8.936, 0.0], [-2.234, 11.169, 1.724], [-6.702, 6.702, 1.724], [2.234, 6.702, 1.724], [-2.234, 2.234, 1.724], [-2.234, 6.702, 1.724], [0.0, 11.169, 3.447], [-4.468, 6.702, 3.447], [-4.468, 11.169, 3.447], [0.0, 2.234, 3.447], [0.0, 6.702, 3.447], [-4.468, 4.468, 4.912], [-4.468, 8.936, 4.912], [0.0, 0.0, 4.912], [0.0, 4.468, 4.912], [0.0, 8.936, 4.912], [-6.702, 4.468, 6.376], [2.234, 4.468, 6.376], [2.234, 8.936, 6.376], [-2.234, 4.468, 6.376], [-2.234, 8.936, 6.376], [-2.404, 11.171, 8.05], [-6.572, 6.696, 8.101], [2.199, 6.703, 8.142], [-2.178, 2.235, 8.055], [-2.215, 6.727, 8.158], [-0.02, 11.116, 9.697], [-4.48, 10.84, 9.862], [-4.466, 6.884, 9.894], [0.002, 6.596, 9.895], [0.009, 2.287, 9.928], [4.161, 8.77, 10.428], [-4.148, 4.513, 10.66], [0.087, 8.872, 11.08], [-6.77, 8.714, 12.697], [-0.314, 2.36, 12.664], [2.506, 8.659, 12.702], [-2.04, 9.307, 12.775], [-2.638, 4.715, 12.815], [-6.762, 4.493, 13.676], [-0.047, 6.667, 13.804], [-4.49, 8.962, 13.986], [2.564, 6.329, 14.906], [-0.533, 4.016, 14.904], [-2.64, 7.134, 14.922], [0.373, 9.372, 14.92], [-0.465, 0.589, 14.963], [-6.357, 7.072, 14.968], [-2.698, 10.901, 15.009], [-4.178, 4.04, 15.021], [-4.558, 11.796, 16.713], [2.164, 8.437, 16.709], [1.629, 4.507, 16.71], [-4.498, 6.174, 16.716], [-2.284, 5.038, 16.727], [-1.738, 8.964, 16.723], [-0.608, 11.167, 16.745], [0.492, 2.296, 16.763], [-4.518, 8.977, 16.754], [-0.047, 6.736, 16.734], [-2.298, 2.267, 16.835], [-6.764, 4.512, 16.844], [0.363, 9.299, 18.554], [-6.326, 7.089, 18.535], [-0.472, 4.174, 18.555], [-2.734, 10.865, 18.54], [-2.629, 7.16, 18.55], [-0.406, 0.458, 18.559], [2.512, 6.316, 18.539], [-4.185, 4.082, 18.553], [2.182, 8.401, 20.363], [-4.516, 6.183, 20.361], [-2.296, 5.072, 20.363], [-4.539, 11.767, 20.363], [-1.736, 8.977, 20.357], [0.51, 2.287, 20.364], [1.617, 4.501, 20.357], [-0.625, 11.193, 20.364], [-2.296, 2.271, 20.36], [-4.526, 8.976, 20.35], [-0.061, 6.741, 20.374], [-6.762, 4.506, 20.375], [0.366, 9.317, 22.172], [-6.331, 7.092, 22.173], [-0.487, 4.158, 22.179], [-2.724, 10.854, 22.168], [-2.645, 7.168, 22.167], [-0.407, 0.463, 22.174], [2.525, 6.308, 22.17], [-4.181, 4.081, 22.173], [2.19, 8.404, 23.977], [-4.52, 6.184, 23.981], [-2.31, 5.073, 23.977], [-4.527, 11.765, 23.981], [-1.736, 8.98, 23.977], [0.507, 2.28, 23.977], [1.62, 4.5, 23.98], [-0.627, 11.189, 23.975], [-2.293, 2.271, 23.978], [-4.524, 8.974, 23.992], [-0.059, 6.74, 23.971], [-6.76, 4.503, 23.968], [0.354, 9.29, 25.781], [-6.33, 7.092, 25.793], [-0.477, 4.175, 25.776], [-2.724, 10.849, 25.812], [-2.643, 7.188, 25.806], [-0.379, 0.441, 25.783], [2.537, 6.304, 25.801], [-4.205, 4.08, 25.769]]}}, {"contact_face": "(100)", "contact_strains_percent": [0.9, -3.5], "area_angstrom2": 99.8, "formula": "Cd20Hf56Si32Te48Zn19", "electron_barrier_eV": 0.68, "hole_barrier_eV": 0.8, "interface_energy_J_per_m2": 0.57, "k_mesh": [4, 4, 1], "largest_force_eV_per_angstrom": 0.11, "relaxation_settled": true, "thickest_mixed_layer_angstrom": 0.0, "contact_atoms": 88, "contact_atoms_over_3.6_angstrom_from_the_semiconductors": 62, "structure_from_the_learned_potential": {"lattice_angstrom": [[4.468, 8.936, 0.0], [-8.936, 4.468, 0.0], [-3.424, -3.688, 44.598]], "species": ["Si", "Si", "Si", "Si", "Hf", "Hf", "Hf", "Hf", "Si", "Si", "Si", "Si", "Hf", "Hf", "Hf", "Hf", "Hf", "Hf", "Hf", "Hf", "Te", "Te", "Te", "Te", "Te", "Te", "Te", "Cd", "Cd", "Cd", "Cd", "Cd", "Te", "Te", "Te", "Te", "Te", "Zn", "Zn", "Zn", "Zn", "Zn", "Te", "Te", "Te", "Te", "Te", "Cd", "Cd", "Cd", "Cd", "Cd", "Te", "Te", "Te", "Te", "Te", "Zn", "Zn", "Zn", "Zn", "Zn", "Te", "Te", "Te", "Te", "Te", "Cd", "Cd", "Cd", "Cd", "Cd", "Te", "Te", "Te", "Te", "Te", "Zn", "Zn", "Zn", "Zn", "Zn", "Te", "Te", "Te", "Te", "Te", "Cd", "Cd", "Cd", "Cd", "Cd", "Te", "Te", "Te", "Te", "Te", "Zn", "Zn", "Zn", "Zn", "Te", "Te", "Te", "Te", "Te", "Te", "Hf", "Hf", "Hf", "Hf", "Hf", "Hf", "Hf", "Hf", "Si", "Si", "Si", "Si", "Hf", "Hf", "Hf", "Hf", "Si", "Si", "Si", "Si", "Hf", "Hf", "Hf", "Hf", "Hf", "Hf", "Hf", "Hf", "Si", "Si", "Si", "Si", "Hf", "Hf", "Hf", "Hf", "Si", "Si", "Si", "Si", "Hf", "Hf", "Hf", "Hf", "Hf", "Hf", "Hf", "Hf", "Si", "Si", "Si", "Si", "Hf", "Hf", "Hf", "Hf", "Si", "Si", "Si", "Si", "Hf", "Hf", "Hf", "Hf", "Hf", "Hf", "Hf", "Hf"], "cartesian_positions_angstrom": [[-1.591, 5.876, -18.064], [-4.933, 4.778, -18.018], [1.75, 7.003, -18.013], [-3.819, 12.596, -18.0], [0.909, 9.524, -17.141], [-2.434, 8.382, -17.124], [-5.77, 7.299, -17.109], [-0.188, 1.684, -17.11], [-1.016, 4.135, -16.464], [-4.382, 3.097, -16.355], [2.323, 5.345, -16.303], [-3.266, 10.919, -16.261], [-0.074, 6.673, -16.004], [-3.294, 5.607, -15.997], [3.333, 7.867, -15.97], [-6.699, 4.51, -15.957], [-1.167, 10.174, -14.838], [-2.346, 2.468, -14.824], [-4.491, 9.095, -14.804], [1.034, 3.619, -14.816], [1.123, 8.552, -14.222], [-5.38, 6.416, -14.169], [0.055, 0.94, -14.101], [-1.374, 5.136, -13.661], [-4.41, 3.025, -12.865], [2.413, 5.079, -12.65], [-2.567, 8.959, -12.636], [-2.525, 1.374, -11.228], [-2.072, 6.536, -11.137], [2.215, 7.582, -11.067], [-6.676, 7.475, -10.77], [-2.158, 10.821, -10.596], [-0.118, 2.265, -9.487], [-4.373, 6.67, -9.391], [0.048, 6.676, -9.314], [-4.559, 11.23, -9.285], [-4.353, 2.187, -9.097], [-4.476, 4.502, -7.796], [-4.456, 8.942, -7.852], [0.025, 0.084, -7.877], [-0.012, 4.413, -7.879], [-0.014, 8.847, -7.773], [-6.702, 4.468, -6.376], [2.234, 4.468, -6.376], [2.234, 8.936, -6.376], [-2.234, 4.468, -6.376], [-2.234, 8.936, -6.376], [-2.234, 11.169, -4.653], [-6.702, 6.702, -4.653], [2.234, 6.702, -4.653], [-2.234, 2.234, -4.653], [-2.234, 6.702, -4.653], [0.0, 11.169, -2.929], [-4.468, 6.702, -2.929], [-4.468, 11.169, -2.929], [0.0, 2.234, -2.929], [0.0, 6.702, -2.929], [-4.468, 4.468, -1.464], [-4.468, 8.936, -1.464], [0.0, 0.0, -1.464], [0.0, 4.468, -1.464], [0.0, 8.936, -1.464], [-6.702, 4.468, 0.0], [2.234, 4.468, 0.0], [2.234, 8.936, 0.0], [-2.234, 4.468, 0.0], [-2.234, 8.936, 0.0], [-2.234, 11.169, 1.724], [-6.702, 6.702, 1.724], [2.234, 6.702, 1.724], [-2.234, 2.234, 1.724], [-2.234, 6.702, 1.724], [0.0, 11.169, 3.447], [-4.468, 6.702, 3.447], [-4.468, 11.169, 3.447], [0.0, 2.234, 3.447], [0.0, 6.702, 3.447], [-4.468, 4.468, 4.912], [-4.468, 8.936, 4.912], [0.0, 0.0, 4.912], [0.0, 4.468, 4.912], [0.0, 8.936, 4.912], [-6.702, 4.468, 6.376], [2.234, 4.468, 6.376], [2.234, 8.936, 6.376], [-2.234, 4.468, 6.376], [-2.234, 8.936, 6.376], [-2.022, 11.158, 8.103], [-6.464, 6.707, 8.066], [2.046, 6.696, 8.063], [-2.389, 2.232, 8.073], [-2.26, 6.7, 8.188], [-4.51, 11.124, 9.65], [0.004, 6.875, 9.923], [0.04, 2.25, 9.657], [-4.468, 6.869, 9.982], [0.047, 11.001, 9.974], [-4.521, 4.466, 10.854], [-0.434, 4.525, 10.76], [-8.493, 4.442, 10.757], [-5.274, 10.753, 12.18], [-2.19, 5.005, 12.639], [-6.748, 4.017, 12.656], [-6.71, 7.37, 13.822], [0.013, 9.443, 13.832], [-1.088, 1.534, 13.832], [-3.368, 8.387, 13.871], [-3.43, 3.131, 14.574], [-0.188, 4.232, 14.622], [-2.342, 10.957, 14.651], [-5.726, 9.867, 14.707], [-7.827, 5.241, 15.567], [2.146, 8.613, 15.676], [-1.234, 7.523, 15.688], [-4.561, 6.44, 15.698], [1.067, 6.112, 15.988], [-4.438, 11.699, 16.022], [-5.504, 3.873, 16.033], [-2.261, 4.982, 16.076], [-1.385, 2.466, 16.82], [-0.23, 10.293, 16.832], [-7.008, 8.049, 16.836], [-3.606, 9.174, 16.864], [3.953, 8.908, 17.694], [-6.134, 5.553, 17.712], [0.558, 7.779, 17.721], [-2.788, 6.669, 17.746], [-0.453, 5.226, 18.111], [-3.795, 4.121, 18.135], [2.905, 6.348, 18.087], [-2.65, 11.927, 18.087], [-1.557, 8.583, 19.166], [-4.918, 7.464, 19.162], [1.808, 9.694, 19.14], [0.678, 1.883, 19.161], [-1.655, 3.294, 19.521], [-0.533, 11.108, 19.517], [1.691, 4.42, 19.511], [-3.894, 10.006, 19.512], [-2.505, 5.836, 20.397], [-5.867, 4.715, 20.384], [0.85, 6.952, 20.384], [-4.732, 12.539, 20.376], [-3.348, 8.359, 21.252], [-6.697, 7.246, 21.254], [0.018, 9.472, 21.247], [-1.107, 1.657, 21.251], [-0.095, 4.204, 21.61], [-3.446, 3.084, 21.609], [-5.685, 9.789, 21.604], [-2.331, 10.898, 21.605], [-1.216, 7.556, 22.689], [-4.571, 6.433, 22.687], [2.146, 8.672, 22.692], [-7.912, 5.32, 22.688], [-2.224, 5.007, 23.045], [-5.578, 3.889, 23.037], [1.126, 6.126, 23.05], [-4.46, 11.71, 23.04], [-3.64, 9.179, 23.905], [-6.973, 8.068, 23.921], [-0.264, 10.296, 23.894], [-1.372, 2.485, 23.913], [-2.79, 6.639, 24.773], [-6.127, 5.529, 24.784], [0.585, 7.761, 24.774], [3.949, 8.884, 24.786], [-0.443, 5.238, 25.154], [-3.793, 4.11, 25.126], [2.914, 6.358, 25.152], [-2.672, 11.928, 25.124], [-1.57, 8.563, 26.152], [-4.917, 7.461, 26.204], [1.821, 9.691, 26.173], [0.681, 1.885, 26.215]]}, "structure_relaxed_in_r2scan": {"lattice_angstrom": [[4.468, 8.936, 0.0], [-8.936, 4.468, 0.0], [-3.434, -3.664, 44.68]], "species": ["Si", "Si", "Si", "Si", "Hf", "Hf", "Hf", "Hf", "Si", "Si", "Si", "Si", "Hf", "Hf", "Hf", "Hf", "Hf", "Hf", "Hf", "Hf", "Te", "Te", "Te", "Te", "Te", "Te", "Te", "Cd", "Cd", "Cd", "Cd", "Cd", "Te", "Te", "Te", "Te", "Te", "Zn", "Zn", "Zn", "Zn", "Zn", "Te", "Te", "Te", "Te", "Te", "Cd", "Cd", "Cd", "Cd", "Cd", "Te", "Te", "Te", "Te", "Te", "Zn", "Zn", "Zn", "Zn", "Zn", "Te", "Te", "Te", "Te", "Te", "Cd", "Cd", "Cd", "Cd", "Cd", "Te", "Te", "Te", "Te", "Te", "Zn", "Zn", "Zn", "Zn", "Zn", "Te", "Te", "Te", "Te", "Te", "Cd", "Cd", "Cd", "Cd", "Cd", "Te", "Te", "Te", "Te", "Te", "Zn", "Zn", "Zn", "Zn", "Te", "Te", "Te", "Te", "Te", "Te", "Hf", "Hf", "Hf", "Hf", "Hf", "Hf", "Hf", "Hf", "Si", "Si", "Si", "Si", "Hf", "Hf", "Hf", "Hf", "Si", "Si", "Si", "Si", "Hf", "Hf", "Hf", "Hf", "Hf", "Hf", "Hf", "Hf", "Si", "Si", "Si", "Si", "Hf", "Hf", "Hf", "Hf", "Si", "Si", "Si", "Si", "Hf", "Hf", "Hf", "Hf", "Hf", "Hf", "Hf", "Hf", "Si", "Si", "Si", "Si", "Hf", "Hf", "Hf", "Hf", "Si", "Si", "Si", "Si", "Hf", "Hf", "Hf", "Hf", "Hf", "Hf", "Hf", "Hf"], "cartesian_positions_angstrom": [[-1.58, 5.856, -18.127], [-4.926, 4.748, -18.096], [1.764, 6.973, -18.083], [-3.813, 12.568, -18.074], [0.92, 9.509, -17.203], [-2.427, 8.381, -17.204], [-5.772, 7.281, -17.178], [-0.182, 1.668, -17.185], [-1.014, 4.14, -16.509], [-4.38, 3.095, -16.423], [2.325, 5.329, -16.382], [-3.255, 10.894, -16.362], [-0.068, 6.665, -16.042], [-3.29, 5.604, -16.045], [3.336, 7.865, -16.018], [-6.696, 4.508, -16.011], [-1.164, 10.177, -14.908], [-2.355, 2.488, -14.871], [-4.476, 9.089, -14.88], [1.022, 3.633, -14.859], [1.124, 8.558, -14.285], [-5.366, 6.408, -14.237], [0.054, 0.934, -14.169], [-1.389, 5.159, -13.697], [-4.344, 2.959, -12.844], [2.411, 5.033, -12.658], [-2.568, 9.008, -12.689], [-2.537, 1.306, -11.163], [-2.062, 6.514, -11.189], [2.212, 7.541, -11.083], [-6.667, 7.491, -10.711], [-2.153, 10.82, -10.593], [-0.115, 2.274, -9.479], [-4.349, 6.674, -9.398], [0.039, 6.671, -9.314], [-4.554, 11.221, -9.28], [-4.368, 2.193, -9.061], [-4.48, 4.517, -7.791], [-4.451, 8.938, -7.854], [0.026, 0.085, -7.881], [-0.016, 4.419, -7.879], [-0.016, 8.837, -7.773], [-6.702, 4.468, -6.376], [2.234, 4.468, -6.376], [2.234, 8.936, -6.376], [-2.234, 4.468, -6.376], [-2.234, 8.936, -6.376], [-2.234, 11.169, -4.653], [-6.702, 6.702, -4.653], [2.234, 6.702, -4.653], [-2.234, 2.234, -4.653], [-2.234, 6.702, -4.653], [0.0, 11.169, -2.929], [-4.468, 6.702, -2.929], [-4.468, 11.169, -2.929], [0.0, 2.234, -2.929], [0.0, 6.702, -2.929], [-4.468, 4.468, -1.464], [-4.468, 8.936, -1.464], [0.0, 0.0, -1.464], [0.0, 4.468, -1.464], [0.0, 8.936, -1.464], [-6.702, 4.468, 0.0], [2.234, 4.468, 0.0], [2.234, 8.936, 0.0], [-2.234, 4.468, 0.0], [-2.234, 8.936, 0.0], [-2.234, 11.169, 1.724], [-6.702, 6.702, 1.724], [2.234, 6.702, 1.724], [-2.234, 2.234, 1.724], [-2.234, 6.702, 1.724], [0.0, 11.169, 3.447], [-4.468, 6.702, 3.447], [-4.468, 11.169, 3.447], [0.0, 2.234, 3.447], [0.0, 6.702, 3.447], [-4.468, 4.468, 4.912], [-4.468, 8.936, 4.912], [0.0, 0.0, 4.912], [0.0, 4.468, 4.912], [0.0, 8.936, 4.912], [-6.702, 4.468, 6.376], [2.234, 4.468, 6.376], [2.234, 8.936, 6.376], [-2.234, 4.468, 6.376], [-2.234, 8.936, 6.376], [-2.076, 11.165, 8.11], [-6.463, 6.706, 8.044], [2.025, 6.693, 8.068], [-2.43, 2.233, 8.051], [-2.256, 6.703, 8.177], [-4.545, 11.055, 9.704], [-0.009, 6.875, 9.927], [0.024, 2.243, 9.592], [-4.478, 6.894, 9.96], [0.023, 10.99, 9.958], [-4.502, 4.475, 10.751], [-0.466, 4.502, 10.691], [-8.551, 4.443, 10.68], [-4.573, 11.018, 12.381], [-2.208, 4.944, 12.577], [-6.784, 4.059, 12.603], [-6.702, 7.393, 13.836], [-0.017, 9.486, 13.861], [-1.091, 1.532, 13.871], [-3.337, 8.319, 13.907], [-3.445, 3.163, 14.598], [-0.181, 4.269, 14.629], [-2.446, 10.987, 14.595], [-5.699, 9.912, 14.689], [-7.834, 5.24, 15.589], [2.144, 8.617, 15.689], [-1.229, 7.504, 15.693], [-4.558, 6.417, 15.699], [1.094, 6.11, 16.027], [-4.452, 11.708, 16.084], [-5.539, 3.865, 16.039], [-2.252, 4.99, 16.096], [-1.379, 2.472, 16.82], [-0.26, 10.289, 16.836], [-6.983, 8.055, 16.842], [-3.621, 9.171, 16.857], [3.946, 8.902, 17.733], [-6.133, 5.541, 17.734], [0.562, 7.777, 17.74], [-2.782, 6.649, 17.774], [-0.452, 5.23, 18.104], [-3.798, 4.119, 18.116], [2.9, 6.361, 18.096], [-2.662, 11.936, 18.091], [-1.562, 8.587, 19.157], [-4.915, 7.467, 19.158], [1.802, 9.696, 19.145], [0.677, 1.886, 19.158], [-1.66, 3.297, 19.518], [-0.538, 11.114, 19.515], [1.691, 4.42, 19.516], [-3.897, 10.006, 19.517], [-2.5, 5.828, 20.409], [-5.859, 4.709, 20.397], [0.851, 6.946, 20.397], [-4.73, 12.532, 20.397], [-3.348, 8.356, 21.263], [-6.696, 7.239, 21.262], [0.013, 9.468, 21.253], [-1.11, 1.655, 21.262], [-0.097, 4.204, 21.616], [-3.452, 3.089, 21.611], [-5.686, 9.792, 21.616], [-2.33, 10.906, 21.608], [-1.215, 7.554, 22.704], [-4.569, 6.438, 22.707], [2.14, 8.671, 22.706], [-7.918, 5.323, 22.707], [-2.225, 5.004, 23.066], [-5.579, 3.887, 23.06], [1.125, 6.12, 23.072], [-4.461, 11.708, 23.063], [-3.629, 9.18, 23.916], [-6.971, 8.064, 23.932], [-0.263, 10.295, 23.911], [-1.378, 2.482, 23.925], [-2.786, 6.648, 24.805], [-6.129, 5.537, 24.812], [0.577, 7.771, 24.802], [3.938, 8.887, 24.815], [-0.444, 5.24, 25.178], [-3.787, 4.112, 25.152], [2.909, 6.36, 25.177], [-2.677, 11.929, 25.151], [-1.569, 8.583, 26.189], [-4.914, 7.484, 26.233], [1.806, 9.702, 26.205], [0.669, 1.897, 26.244]]}}], "notes_on_the_results": {"notes": ["in cells 1 and 2 the two interfaces together are rich in the semiconductor's anions, as the search could choose among a face's endings and add atoms; a real contact with fewer to draw on could have another barrier", "the search could add or remove atoms at the chemical potentials given, as if from a reservoir, and the interface energy includes what that gained; had the two crystals been their only source, with pure elements left over or the alloy's proportions shifted, the same cells would give 1.29 J/m², or less if those elements reacted in turn", "along (001) this ordered alloy is a stack of pure planes, and the search tried only three of each face's four endings, so which parent compound's layer meets the contact, and a surplus of up to a plane, may come from that limit or from only a slight preference"]}, "run_times": ["structure search with the learned potential PET-MAD, 2 runs (174 to 175 atoms): 1,122 to 1,340 s each on 16 vCPUs (AMD EPYC).", "r²SCAN relaxation in our DFT code, 2 runs (174 to 175 atoms): 204 to 369 s each on 60 vCPUs (AMD EPYC, Intel Xeon).", "r²SCAN single point in our DFT code (174 atoms): 1,961 s on 60 vCPUs (Intel Xeon).", "r²SCAN single point in our DFT code (175 atoms): 397 s on 60 vCPUs (Intel Xeon)."]}